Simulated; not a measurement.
{"material": "amorphous SiO₂/largely crystalline HfO₂ with an oxide layer of 50% Ge and 50% La, at 3.6×10¹⁴ cations/cm²", "family": "thinner and thicker dipole layers between amorphous silica and largely crystalline hafnia", "design": {"dopant": "La", "codopant": "Ge", "share": 50, "cations": 4}, "added_cations_1e14_per_cm2": {"Ge": 1.81, "La": 1.81}, "method": "Learned potentials made this structure. NEP89 quenched the two films, and PET-MAD relaxed them, and then, with every mass set to 25 u, melted the middle of the stack at 5000 K, held it at 3200 K for 4.5 ps, cooled it to 1400 K in 9 ps and then to 100 K, and relaxed it. r²SCAN at 500 eV (PAW, Γ point, dipole correction) then relaxed it for up to 12 steps, towards 0.12 eV/Å. Atoms tagged 0 stayed where the potentials put them, and those tagged 2 moved as one body. The undoped stacks' and crystalline oxides' values were calculated beforehand in the DFT code, with the same PAW files. A threshold shift is the vacuum step of a blank, which is the same stack with a layer of HfO₂, less this stack's. The blank's layer has as many cations as this one. What HSE06 adds to the blank is taken from a blank with eight. No cell was tested for whether bonds still join the silica to the hafnia.", "check_against_measurements": "At this dose the method failed its check. With La, Al and Y, mean shifts from the blank were 0.165 V off, where predicting no shift gives 0.166, though the three came out in the measured order. From the stack with no layer, which wasn't the check's zero, they were 0.05 V off. The measured values were interpolated or scaled from other doses, and the other elements and quantities are unchecked at this one. No measured shift was compared for Ge. Measured with La alone, in other stacks: −55 mV for each 10¹⁴/cm² (Suarez-Segovia et al., IEEE Electron Device Letters), and −0.35 V from a cap of unknown dose (Sato et al., VLSI Symposium 2008).", "limits": "There is no silicon channel, gate metal or fixed charge, and the layer was put at the interface by hand. The potentials have no explicit long-range electrostatics. PET-MAD's energies favour large dipoles more than r²SCAN's do, so it probably exaggerates differences between layers. The slab's free faces can set its gap. The melt's height is fixed by an assumed volume for each oxide, which the added thickness mostly repeats.", "note": "This is one small glass. Its step scatters from glass to glass by 0.6 to 1.2 V, depending on the layer, so only the mean of many is a prediction. A state's shares are as the DFT code divides it among the atoms, and another division would give other shares.", "zero_of_the_shifts": "The blank only adds HfO₂ to HfO₂, which should shift nothing, yet its vacuum step lies 0.21 ± 0.05 V from that of the stack with no layer, for an unknown cause. So the zero of these shifts is unsure by about that much, and those from the blank were mostly more negative than the measured ones.", "threshold_shift_of_all_cells_V": {"mean": -0.225, "standard_error": 0.069, "cells": 127, "mean_from_the_stack_with_no_layer": -0.007}, "r2SCAN": {"vacuum_step_hafnia_less_silica_eV": -1.794, "slab_gap_eV": 4.443, "highest_filled_state_shares": {"Si": 0.01, "O": 0.95, "Hf": 0.04, "La": 0.01, "Ge": 0.0}, "lowest_empty_state_shares": {"Si": 0.0, "O": 0.41, "Hf": 0.59, "La": 0.0, "Ge": 0.0}, "threshold_shift_V": 0.102, "largest_force_left_eV_per_angstrom": 0.09, "dopants": {"Ge": {"effective_coordination_number": 3.92, "oxygen_bond_angstrom": 1.739, "share_of_its_oxygens_on_Si": 0.75, "share_of_its_oxygens_on_Hf": 0.38}, "La": {"effective_coordination_number": 4.64, "oxygen_bond_angstrom": 2.356, "share_of_its_oxygens_on_Si": 0.73, "share_of_its_oxygens_on_Hf": 0.55}}, "Si_O_Si_bridges": 40, "oxygens_on_one_Si": 16, "O_O_bonds": 0}, "structure_from_the_learned_potentials": {"cell_angstrom": [10.5, 10.5, 28.0], "elements": "Si Si O O O Si O Si Si O O Si O O Si O O O O O O Si O O Si Si Si Si O O O Si O O O O Si O Si O O O O O Si O O O Si O O Si O Si O O Si O O O Si O Si O O O O O Si O Si O Hf O Hf O O O O O O O O O Hf Hf Hf Hf O O O O O O O Hf Hf Hf O O O O O Hf Hf O O O O Hf O Hf O O O Hf O Hf Hf O Hf O O Hf O O O O Hf Hf Hf O Hf O O O O O Hf O Hf O O O O O O La O O Ge Ge O O La", "tags": "11010011101110000100101101000010011000100000001101111100010111110011101111111111112121212122211211222122222122221212212212121221212111212111122211111111111", "positions_angstrom": [[0.29, 6.554, 15.756], [5.777, 7.553, 9.563], [6.332, 1.3, 5.231], [1.992, 4.786, 12.591], [5.314, 8.679, 8.439], [4.929, 1.329, 6.085], [4.04, 8.718, 12.253], [9.635, 3.484, 9.864], [3.059, 0.472, 13.947], [9.841, 3.925, 6.958], [4.286, 2.366, 16.858], [8.639, 1.308, 11.987], [2.656, 4.396, 15.108], [1.359, 10.039, 5.478], [8.41, 9.022, 7.426], [3.289, 8.158, 5.658], [5.456, 6.79, 6.455], [10.32, 4.632, 10.81], [3.045, 9.826, 7.671], [9.927, 9.384, 6.996], [4.521, 6.626, 10.053], [8.284, 3.799, 7.42], [2.222, 5.349, 10.012], [2.084, 1.386, 14.778], [10.483, 0.13, 6.123], [9.174, 8.479, 14.311], [7.74, 1.018, 6.006], [6.879, 6.454, 7.149], [4.402, 2.863, 6.165], [0.426, 1.409, 6.993], [2.914, 0.57, 12.334], [3.821, 6.833, 6.437], [3.861, 0.31, 5.395], [8.976, 3.112, 15.27], [4.327, 4.896, 17.149], [8.003, 7.577, 6.82], [0.567, 2.962, 7.385], [3.082, 6.84, 7.916], [1.206, 5.367, 11.263], [7.867, 2.301, 6.992], [8.279, 9.181, 9.018], [9.19, 0.723, 5.252], [6.716, 6.516, 8.768], [3.444, 5.372, 5.811], [4.472, 10.071, 8.444], [1.948, 3.514, 6.81], [7.73, 2.02, 13.179], [4.032, 10.273, 10.025], [2.856, 9.693, 6.041], [9.141, 9.602, 15.495], [9.024, 2.348, 10.806], [3.461, 5.808, 9.108], [6.62, 8.252, 10.76], [7.654, 3.223, 14.291], [8.104, 3.951, 9.012], [0.556, 2.949, 9.003], [3.469, 4.04, 6.76], [0.073, 8.8, 13.527], [7.447, 10.14, 6.788], [9.331, 8.433, 11.12], [3.97, 8.282, 13.851], [6.358, 0.386, 16.373], [2.46, 5.519, 13.973], [9.356, 7.048, 15.22], [3.98, 4.497, 8.266], [5.157, 0.792, 7.619], [0.887, 6.846, 11.743], [7.785, 0.099, 11.285], [3.196, 9.815, 11.349], [7.414, 4.981, 6.724], [7.991, 9.145, 10.602], [7.847, 8.186, 13.533], [7.49, 6.463, 18.538], [0.727, 10.337, 17.062], [7.383, 0.858, 18.723], [2.24, 5.268, 18.453], [7.598, 9.508, 17.873], [6.27, 2.988, 15.279], [5.782, 7.752, 19.069], [6.917, 7.386, 16.812], [7.696, 2.436, 17.541], [0.281, 5.234, 16.682], [2.354, 9.53, 22.76], [5.953, 5.22, 18.974], [2.352, 2.846, 21.234], [2.528, 3.818, 17.009], [5.851, 8.095, 21.24], [9.494, 9.228, 17.491], [4.102, 6.691, 20.754], [5.714, 2.482, 19.097], [9.353, 9.526, 22.765], [7.602, 9.213, 20.947], [2.351, 1.47, 22.707], [9.428, 7.817, 18.978], [3.885, 10.282, 17.011], [4.104, 0.18, 22.332], [2.372, 9.111, 17.53], [9.288, 3.734, 17.368], [2.352, 6.72, 22.71], [0.602, 9.213, 20.944], [0.605, 6.692, 20.753], [5.596, 10.393, 18.927], [0.602, 3.963, 20.942], [5.852, 2.846, 21.235], [7.603, 0.179, 22.333], [2.35, 4.278, 22.761], [7.601, 6.693, 20.754], [2.473, 2.6, 18.916], [4.101, 1.442, 20.751], [7.603, 5.43, 22.333], [0.605, 1.441, 20.749], [9.352, 2.846, 21.234], [9.311, 5.323, 18.772], [5.854, 4.274, 22.764], [3.936, 7.739, 17.198], [4.102, 5.43, 22.335], [7.604, 1.442, 20.75], [5.684, 9.028, 17.168], [0.603, 5.429, 22.332], [9.353, 6.716, 22.707], [0.69, 1.354, 18.624], [4.103, 3.964, 20.946], [2.232, 7.785, 19.115], [9.352, 8.095, 21.238], [2.329, 0.005, 19.019], [4.106, 9.216, 20.943], [9.352, 1.466, 22.703], [0.696, 7.684, 16.941], [2.354, 8.096, 21.237], [4.036, 1.121, 18.649], [0.603, 0.18, 22.33], [7.576, 4.945, 16.972], [4.144, 6.366, 18.628], [9.97, 0.803, 12.7], [5.852, 9.524, 22.769], [9.434, 0.254, 18.795], [9.353, 4.276, 22.762], [9.701, 2.76, 19.116], [6.003, 3.764, 17.521], [0.669, 2.662, 16.989], [0.545, 6.362, 18.708], [5.854, 1.464, 22.702], [7.603, 3.964, 20.944], [5.85, 6.715, 22.71], [1.692, 9.275, 10.971], [5.234, 8.433, 14.834], [2.842, 9.367, 14.414], [6.722, 6.537, 14.638], [3.683, 6.627, 13.811], [1.292, 6.502, 14.545], [5.322, 1.497, 15.591], [0.39, 8.485, 11.82], [7.447, 4.654, 13.661], [4.609, 0.938, 14.153], [10.386, 1.163, 14.869]]}, "structure_after_r2SCAN": {"cell_angstrom": [10.5, 10.5, 28.0], "elements": "Si Si O O O Si O Si Si O O Si O O Si O O O O O O Si O O Si Si Si Si O O O Si O O O O Si O Si O O O O O Si O O O Si O O Si O Si O O Si O O O Si O Si O O O O O Si O Si O Hf O Hf O O O O O O O O O Hf Hf Hf Hf O O O O O O O Hf Hf Hf O O O O O Hf Hf O O O O Hf O Hf O O O Hf O Hf Hf O Hf O O Hf O O O O Hf Hf Hf O Hf O O O O O Hf O Hf O O O O O O La O O Ge Ge O O La", "tags": "11010011101110000100101101000010011000100000001101111100010111110011101111111111112121212122211211222122222122221212212212121221212111212111122211111111111", "positions_angstrom": [[0.338, 6.512, 15.574], [5.76, 7.538, 9.555], [6.332, 1.3, 5.231], [2.038, 4.73, 12.469], [5.314, 8.679, 8.439], [4.929, 1.329, 6.085], [4.043, 8.714, 12.178], [9.626, 3.468, 9.841], [3.127, 0.418, 13.903], [9.841, 3.925, 6.958], [4.38, 2.269, 16.672], [8.684, 1.228, 11.886], [2.749, 4.356, 14.951], [1.359, 10.039, 5.478], [8.41, 9.022, 7.426], [3.289, 8.158, 5.658], [5.456, 6.79, 6.455], [10.29, 4.607, 10.809], [3.045, 9.826, 7.671], [9.927, 9.384, 6.996], [4.507, 6.609, 10.052], [8.284, 3.799, 7.42], [2.169, 5.335, 9.919], [2.212, 1.368, 14.766], [10.483, 0.13, 6.123], [9.227, 8.481, 14.167], [7.74, 1.018, 6.006], [6.879, 6.454, 7.149], [4.402, 2.863, 6.165], [0.426, 1.409, 6.993], [2.864, 0.528, 12.309], [3.821, 6.833, 6.437], [3.861, 0.31, 5.395], [9.068, 3.049, 15.121], [4.401, 4.791, 16.984], [8.003, 7.577, 6.82], [0.567, 2.962, 7.385], [3.082, 6.84, 7.916], [1.195, 5.339, 11.194], [7.867, 2.301, 6.992], [8.279, 9.181, 9.018], [9.19, 0.723, 5.252], [6.716, 6.516, 8.768], [3.444, 5.372, 5.811], [4.472, 10.071, 8.444], [1.948, 3.514, 6.81], [7.814, 1.913, 13.111], [4.048, 10.317, 10.01], [2.856, 9.693, 6.041], [9.178, 9.613, 15.333], [9.012, 2.294, 10.725], [3.451, 5.802, 9.095], [6.616, 8.204, 10.759], [7.747, 3.163, 14.153], [8.104, 3.951, 9.012], [0.556, 2.949, 9.003], [3.469, 4.04, 6.76], [0.148, 8.783, 13.425], [7.447, 10.14, 6.788], [9.353, 8.354, 11.047], [4.014, 8.245, 13.757], [6.451, 0.334, 16.255], [2.529, 5.477, 13.829], [9.406, 7.054, 15.072], [3.98, 4.497, 8.266], [5.157, 0.792, 7.619], [0.917, 6.821, 11.684], [7.784, 0.034, 11.252], [3.188, 9.813, 11.289], [7.414, 4.981, 6.724], [7.993, 9.079, 10.593], [7.91, 8.187, 13.373], [7.566, 6.366, 18.332], [0.802, 10.266, 16.868], [7.443, 0.749, 18.502], [2.29, 5.149, 18.226], [7.671, 9.381, 17.689], [6.355, 2.928, 15.112], [5.854, 7.644, 18.855], [6.976, 7.275, 16.597], [7.777, 2.367, 17.375], [0.281, 5.189, 16.479], [2.429, 9.401, 22.552], [6.034, 5.126, 18.795], [2.426, 2.717, 21.026], [2.626, 3.681, 16.814], [5.926, 7.966, 21.032], [9.565, 9.147, 17.303], [4.177, 6.562, 20.546], [5.79, 2.365, 18.903], [9.428, 9.397, 22.557], [7.676, 9.084, 20.739], [2.426, 1.34, 22.499], [9.504, 7.72, 18.775], [3.979, 10.187, 16.823], [4.179, 0.051, 22.124], [2.45, 9.03, 17.321], [9.364, 3.657, 17.201], [2.427, 6.591, 22.502], [0.677, 9.084, 20.736], [0.68, 6.563, 20.545], [5.669, 10.272, 18.761], [0.677, 3.834, 20.734], [5.927, 2.717, 21.026], [7.678, 0.05, 22.125], [2.424, 4.149, 22.553], [7.675, 6.564, 20.546], [2.558, 2.486, 18.72], [4.176, 1.313, 20.542], [7.677, 5.3, 22.125], [0.679, 1.312, 20.541], [9.427, 2.716, 21.026], [9.387, 5.225, 18.613], [5.928, 4.145, 22.555], [4.003, 7.638, 17.001], [4.176, 5.301, 22.127], [7.678, 1.312, 20.542], [5.763, 8.919, 16.973], [0.678, 5.3, 22.124], [9.427, 6.587, 22.499], [0.766, 1.261, 18.418], [4.177, 3.835, 20.738], [2.311, 7.668, 18.907], [9.427, 7.966, 21.03], [2.406, -0.105, 18.821], [4.18, 9.087, 20.735], [9.427, 1.336, 22.495], [0.778, 7.617, 16.751], [2.428, 7.967, 21.029], [4.123, 0.999, 18.459], [0.678, 0.051, 22.122], [7.656, 4.863, 16.797], [4.199, 6.263, 18.422], [10.05, 0.715, 12.523], [5.926, 9.395, 22.56], [9.495, 0.17, 18.58], [9.428, 4.147, 22.553], [9.781, 2.652, 18.929], [6.089, 3.684, 17.355], [0.737, 2.602, 16.813], [0.62, 6.264, 18.5], [5.928, 1.335, 22.494], [7.678, 3.835, 20.736], [5.924, 6.586, 22.501], [1.717, 9.245, 10.854], [5.305, 8.396, 14.702], [2.897, 9.311, 14.379], [6.796, 6.483, 14.403], [3.752, 6.589, 13.688], [1.348, 6.452, 14.374], [5.43, 1.428, 15.427], [0.422, 8.462, 11.713], [7.558, 4.58, 13.491], [4.701, 0.838, 14.008], [10.483, 1.124, 14.685]]}, "run_times": ["melt and quench of 2 cells with the learned potential PET-MAD, 64 runs (155 atoms): 2,180 to 5,433 s each on 4 vCPUs (AMD EPYC, Intel Xeon).", "r²SCAN relaxation, 128 runs (155 atoms): 104 to 811 s each on 16 vCPUs (AMD EPYC, Intel Xeon).", "HSE06 single point, 4 runs (155 atoms): 494 to 588 s each on 16 vCPUs (AMD EPYC)."]}